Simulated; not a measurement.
{"formula": "V3OF7", "space_group": "C222_1", "property": "band gap and magnetic moments under pressure", "method": {"name": "r²SCAN+U (U = 1 eV on V), from cells of slightly less and more volume with the shape and atoms relaxed, at 0 K", "program": "dft", "known_error": "In our tests of r²SCAN on nine mostly stiff crystals without moments, the gap's dE/d ln V was on average 1.0 eV from the measured one and its dE/dP 7 meV per GPa, though a soft crystal's error per GPa can be many times that, and those tests say nothing of a magnet's slopes."}, "notes": ["The remaining notes are on the crystal's structure and ground state.", "In our tests on five chlorides and bromides, the gap in r²SCAN with a U was up to 1.5 eV too narrow. We have tested no fluoride, whose gap may be several eV too narrow.", "r²SCAN+U can choose the wrong magnetic order, or give one to a crystal that really has none.", "With a U, an order of the d orbitals can distort a crystal far more than it really does."], "caution": "Some of these results are doubtful; see the notes after them.", "structure": {"cell": {"a": 3.952, "b": 15.006, "c": 9.809}, "sites": [["V", "4b", 0, 0.0411, 0.25], ["V", "8c", 0.0017, 0.18, 0.9259], ["O", "4b", 0, 0.7923, 0.25], ["F", "4b", 0, 0.5394, 0.25], ["F", "8c", 0.0018, 0.3023, 0.0343], ["F", "8c", 0.0044, 0.1349, 0.1159], ["F", "8c", 0.0074, 0.0526, 0.6146]], "relaxed_in": "r²SCAN+U (U = 1 eV on V)", "starting_structure": "a calculated one from the Alexandria database"}, "values": {"gap_slope_with_pressure_meV_per_GPa": -10.2, "gap_slope_with_log_volume_eV": 0.88, "least_direct_gap_slope_with_log_volume_eV": 0.83, "log_moment_slope_with_log_volume": 0.13, "hydrostatic_bulk_modulus_GPa": 86.3}, "ground_state": {"method": "r²SCAN+U", "program": "dft", "energy_above_hull_meV_per_atom": 82, "band_gap_eV": 1.02, "magnetic_order": "ferromagnetic", "kind_of_order_is_decided_in_this_method": false}, "notes_on_the_results": {"notes": ["With 2% less and more volume (steps of 0.02 in ln V), and the shape and atoms relaxed, in the same magnetic order, the pressure changes by +1.77 and −1.68 GPa, which is a bulk modulus of 86.3 GPa. Each 1% of volume changes a by 0.26%, b by 0.61% and c by 0.13%.", "The r²SCAN+U gap changes by −17 meV when squeezed and by +19 meV when stretched, so dE/d ln V is 0.88 eV and dE/dP is −10.2 meV per GPa.", "The least direct gap changes by −17 meV when squeezed and by +17 meV when stretched, so its dE/d ln V is 0.83 eV and its dE/dP is −9.7 meV per GPa.", "The integral of the spin density's size, which is 0.62 μB per atom, changes by −0.25% when squeezed and by +0.26% when stretched, so d ln m/d ln V is 0.13. The net moment doesn't change.", "A slope of under 1 eV in the volume is within the method's error, so even its sign is unsure.", "The remaining notes are on the crystal's structure and ground state.", "The crystal's structure is within 0.1 Å of space group Cmcm.", "The crystal's relaxation began in space group Cmcm with 22 atoms in the primitive cell, and didn't keep that symmetry.", "The magnetic order is undecided, since the lowest states are too close to rank with confidence.", "The gap depends on the order: in r²SCAN+U and on the same k-points, another state, with opposed spins and no net moment, has a gap that is 0.08 eV wider."]}, "run_times": {"this_property": ["r²SCAN+U relaxation in a fixed cell, 6 runs (22 atoms, 144 k-points, spin-polarised): from 29 s (1 step) to 1.7 min (5 steps) on 16 vCPUs (AMD EPYC), summing to 6.4 min.", "r²SCAN+U single point with band energies, 3 runs (22 atoms, 144 k-points, bands at 57 k-points, spin-polarised): 32 to 39 s each on 16 vCPUs (AMD EPYC), summing to 1.8 min.", "Together these used 2.2 vCPU-hours."]}}